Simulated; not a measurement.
{"formula": "ZnAl2(SeO3)4", "space_group": "Pc", "property": "band gap under pressure", "method": {"name": "r²SCAN, from cells of slightly less and more volume with the shape and atoms relaxed, at 0 K", "program": "dft", "known_error": "In our tests of r²SCAN on nine mostly stiff crystals without moments, the gap's dE/d ln V was on average 1.0 eV from the measured one and its dE/dP 7 meV per GPa, though a soft crystal's error per GPa can be many times that."}, "notes": ["The remaining notes are on the crystal's structure and ground state.", "The gap in r²SCAN is typically 20 to 30% too narrow, by our tests."], "caution": "Some of these results are doubtful; see the notes after them.", "values": {"gap_slope_with_pressure_meV_per_GPa": -4.1, "gap_slope_with_log_volume_eV": 0.28, "least_direct_gap_slope_with_log_volume_eV": 0.63, "hydrostatic_bulk_modulus_GPa": 68.9}, "structure": {"cell": {"a": 8.008, "b": 7.827, "c": 7.887, "beta": 91.44}, "sites": [["Zn", "2a", -0.0015, 0.1049, 0.0012], ["Al", "2a", 0.1622, 0.2548, 0.408], ["Al", "2a", 0.6544, 0.2438, 0.9009], ["Se", "2a", 0.3464, 0.0698, 0.1099], ["Se", "2a", 0.4785, 0.4388, 0.5766], ["Se", "2a", 0.7424, 0.1787, 0.3272], ["Se", "2a", 0.9748, 0.4143, 0.7072], ["O", "2a", 0.0649, 0.4659, 0.362], ["O", "2a", 0.1388, 0.2977, 0.6415], ["O", "2a", 0.1773, 0.1942, 0.1743], ["O", "2a", 0.2219, 0.0198, 0.4524], ["O", "2a", 0.385, 0.3228, 0.4154], ["O", "2a", 0.4447, 0.2188, -0.001], ["O", "2a", 0.5861, 0.2779, 0.6753], ["O", "2a", 0.64, 0.4718, 0.9674], ["O", "2a", 0.6455, 0.0059, 0.8563], ["O", "2a", 0.7872, 0.1732, 0.1135], ["O", "2a", 0.8857, 0.2595, 0.8345], ["O", "2a", 0.9397, 0.1331, 0.4091]], "relaxed_in": "r²SCAN", "starting_structure": "a guess, made by putting other elements into another crystal's structure, and relaxing or resizing it with learned potentials"}, "ground_state": {"method": "r²SCAN", "program": "dft", "energy_above_hull_meV_per_atom": 2, "band_gap_eV": 4.38, "magnetic_order": "none"}, "notes_on_the_results": {"notes": ["With 2% less and more volume (steps of 0.02 in ln V), and the shape and atoms relaxed, the pressure changes by +1.43 and −1.32 GPa, which is a bulk modulus of 68.9 GPa. Each 1% of volume changes a by 0.29%, b by 0.31% and c by 0.41%, and the angles too.", "The r²SCAN gap changes by −8 meV when squeezed and by +3 meV when stretched, so dE/d ln V is 0.28 eV and dE/dP is −4.1 meV per GPa. The two sides differ, so that slope is rough.", "The least direct gap changes by −14 meV when squeezed and by +12 meV when stretched, so its dE/d ln V is 0.63 eV and its dE/dP is −9.1 meV per GPa.", "A slope of under 1 eV in the volume is within the method's error, so even its sign is unsure."]}, "run_times": {"this_property": ["r²SCAN relaxation in a fixed cell, 9 runs (38 atoms, 90 k-points): from 38 s (3 steps) to 2.2 min (6 steps) on 16 vCPUs, summing to 14 min.", "r²SCAN single point with band energies, 3 runs (38 atoms, 3×3×3 k-mesh, bands at 48 k-points): 44 to 65 s each on 16 vCPUs (Intel Xeon), summing to 2.6 min.", "Together these used 4.4 vCPU-hours."]}}